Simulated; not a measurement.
{"formula": "Cu2SnF8", "space_group": "C2/m", "property": "a calculation that gave no result", "of": {"calculation": "magnetocrystalline anisotropy", "settings": {"functional": "r2SCAN", "self-consistent": false}}, "method": {"name": "magnetocrystalline anisotropy, for the crystal as relaxed in r²SCAN+U (U = 3 eV on Cu)", "program": "dft"}, "notes": ["The remaining notes are on the crystal's structure and ground state.", "In our tests on five chlorides and bromides, the gap in r²SCAN with a U was up to 1.5 eV too narrow. We have tested no fluoride, whose gap may be several eV too narrow.", "r²SCAN+U can choose the wrong magnetic order, or give one to a crystal that really has none."], "structure": {"cell": {"a": 8.889, "b": 6.815, "c": 4.511, "beta": 92.41}, "sites": [["Cu", "4i", 0.3837, 0, 0.7396], ["Sn", "2a", 0, 0, 0], ["F", "4i", 0.17, 0, 0.7282], ["F", "4i", 0.4075, 0, 0.2514], ["F", "8j", 0.1093, 0.2045, 0.2298]], "relaxed_in": "r²SCAN+U (U = 3 eV on Cu)", "starting_structure": "a calculated one from the Alexandria database"}, "ground_state": {"method": "r²SCAN+U", "program": "dft", "energy_above_hull_meV_per_atom": 47, "magnetic_order": "antiferromagnetic"}, "notes_on_the_results": {"notes": ["The anisotropy is not settled, since second variation couldn't be solved, and self-consistent runs alone aren't made for an order of so low a symmetry. The finest k-mesh has 72 points, with a smearing of 0.05 eV."]}, "run_times": {"this_calculation": ["r²SCAN single point with force-theorem magnetic anisotropy, stopped by an error (22 atoms, 32 k-points, spin-polarised): 32 s on 16 vCPUs (AMD EPYC).", "r²SCAN single point (22 atoms, 32 k-points, spin-polarised): 35 s on 4 vCPUs (AMD EPYC).", "r²SCAN single point (22 atoms, 72 k-points, spin-polarised): 20 s on 16 vCPUs (AMD EPYC).", "pymatgen, Ewald sums of magnetic dipoles: 1 s on 4 vCPUs (AMD EPYC).", "Together these used 16 vCPU-minutes."]}}